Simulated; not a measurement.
{"formula": "CeAm2O6", "space_group": "P-3m1", "property": "plasma frequency and Fermi velocity", "method": {"name": "r²SCAN", "program": "The DFT code and BoltzTraP2 26.3.1", "known_error": "In our tests on 28 metals, its plasma frequencies missed the measured ones by 13% in the median and were mostly too high, most of all in the magnets Fe and FeSn, at 1.7 and 2.6 times the measured."}, "notes": ["BoltzTraP2 interpolated the bands from 449 irreducible k-points. The sums over the Fermi surface are at 300 K, without spin–orbit coupling. The plasma frequency is Drude's, unscreened. All electrons are taken to have one mean free path λ, which isn't calculated. Correlations that make electrons heavier are left out.", "In reality an actinide's 5f bands are much changed by spin–orbit coupling and by correlation, which are left out, so these figures are only a rough guide wherever those bands reach the Fermi level.", "These are the figures of the magnetic order that is given, and can change much with that order.", "Where Ce's 4f states lie at the Fermi level, their correlation can make the real velocity and plasma frequency far lower.", "The remaining notes are on the crystal's structure and ground state.", "Nearly all the compounds of Am from which the hull is built are copies of like elements' compounds, so a missing competing phase is likelier than usual.", "r²SCAN leaves the 4f electron of trivalent Ce at the Fermi level, which can make an insulator a metal. A partly filled 4f shell has several states in r²SCAN, and a calculation can end in one that is up to 0.1 eV per atom above the lowest.", "A partly filled 5f shell has several states in r²SCAN, and a calculation can end in one that is up to 0.1 eV per atom above the lowest, with another gap and another ranking of the magnetic orders. In our tests against measurement, r²SCAN bound trivalent americium too weakly, by about 0.8 eV for each Am atom, and tetravalent by 0.4. So it can make americium divalent where it really isn't.", "The ground state's moments on americium are the spins alone, without the orbital moments that spin–orbit coupling brings. In trivalent americium, the usual kind, the orbital moment cancels the spin, so americium may really have no moment.", "r²SCAN can give a metal moments that are too large, or that the real one lacks, and can choose the wrong order."], "caution": "The crystal's structure or ground state is in some doubt; see the notes after the results.", "values": {"plasma_frequency_eV": 1.9, "rms_fermi_velocity_1e5_m_per_s": 1.74, "resistivity_times_mean_free_path_1e-16_ohm_m2": 25.2, "lowest_plasma_frequency_eV": 0.46, "highest_plasma_frequency_eV": 2.31, "resistivity_times_mean_free_path_along_best_axis_1e-16_ohm_m2": 17.3, "resistivity_times_mean_free_path_along_worst_axis_1e-16_ohm_m2": 273, "spin_polarisation_of_current_percent": 100}, "structure": {"cell": {"a": 3.806, "c": 9.42}, "sites": [["Ce", "1a", 0, 0, 0], ["Am", "2d", "1/3", "2/3", 0.3346], ["O", "2c", 0, 0, 0.2539], ["O", "2d", "1/3", "2/3", 0.0852], ["O", "2d", "1/3", "2/3", 0.5821]], "relaxed_in": "r²SCAN", "starting_structure": "a guess, made by putting other elements into another crystal's structure, with its cell estimated from like compounds, by learned potentials and a fit to DFT's volumes"}, "ground_state": {"method": "r²SCAN", "program": "dft", "energy_above_hull_meV_per_atom": 11, "magnetic_order": "ferromagnetic", "kind_of_order_is_decided_in_this_method": false}, "notes_on_the_results": {"notes": ["The plasma frequency is 2.31 eV in the ab plane and 0.46 along c, with a root mean square of 1.90.", "The resistivity times λ is 17.3 × 10⁻¹⁶ Ω m² in the ab plane and 273 along c, with a harmonic mean of 25.2.", "The mean plasma frequency is 1.90 eV for the majority spin and 0.00 eV for the minority spin, which add in squares. In these sums the two spins have 0.60 and 0.00 states per eV and atom. With one relaxation time, the current's spin polarisation is 100%, in favour of the majority spin.", "The remaining notes are on the crystal's structure and ground state.", "The magnetic order is undecided, since the lowest states are too close to rank with confidence.", "r²SCAN puts the filled 5f levels of americium too high and the empty ones too low, which can close a gap, and then makes its magnetic order unreliable. Such salts are usually insulators, so the real crystal may well have a gap.", "Spin–orbit coupling takes the ground state's density of states at the Fermi level from 0.58 to 0.70 per eV per atom."]}, "run_times": {"this_property": ["r²SCAN single point with band energies, 5 runs (9 atoms, 882 k-points, spin-polarised): from 27 s (bands at 69 k-points) to 41 s (bands at 204 k-points) on 16 vCPUs, summing to 2.6 min.", "BoltzTraP2, band interpolation and Boltzmann transport, 3 runs (9 atoms, 6 bands): from 4 s (69 irreducible k-points) to 4 s (449 irreducible k-points) on 4 vCPUs (Intel Xeon), summing to 12 s.", "Together these used 43 vCPU-minutes."]}}